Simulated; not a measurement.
{"formula": "Cd2(AsO4)F", "space_group": "C2/c", "property": "spin–orbit splittings at the band edges", "method": {"name": "r²SCAN with spin–orbit coupling", "program": "dft", "known_error": "In our tests on 11 semiconductors with no atom heavier than tellurium, r²SCAN's split-off energies were typically 5% under the measured ones (in Carrier and Wei, arXiv:cond-mat/0403409), while its gaps are usually too narrow, and its spin splittings have had only one test against measurement (Sakano et al., arXiv:1205.3005)."}, "notes": ["The bands, and so the gap, were made self-consistent with spin–orbit coupling, with no atom moved.", "The crystal has an inversion, which with time reversal keeps every level twofold, so no band's spins are split.", "Coordinates of k are in the reciprocal axes of the conventional cell.", "The remaining notes are on the crystal's structure and ground state.", "The gap in r²SCAN is typically 20 to 30% too narrow, by our tests."], "structure": {"cell": {"a": 14.292, "b": 6.872, "c": 10.762, "beta": 120.62}, "sites": [["Cd", "8f", 0.0513, 0.2413, 0.4893], ["Cd", "8f", 0.153, 0.395, 0.8478], ["As", "8f", 0.1771, 0.0929, 0.3073], ["O", "8f", 0.0824, 0.0332, 0.1365], ["O", "8f", 0.1305, 0.2872, 0.3565], ["O", "8f", 0.1937, 0.0879, 0.9228], ["O", "8f", 0.2049, 0.3508, 0.6846], ["F", "8f", 0.0114, 0.4156, 0.8894]], "relaxed_in": "r²SCAN", "starting_structure": "a measured one from the Crystallography Open Database"}, "values": {"r²SCAN_gap_without_the_coupling_eV": 2.52, "r²SCAN_gap_with_the_coupling_eV": 2.52, "valence_top_at": "zone-boundary point k = (0.5, 0.5, 0)", "conduction_bottom_at": "Γ", "valence_spin_splitting_meV": 0, "valence_spin_splitting_coefficient_α_eV_Å": 0, "conduction_spin_splitting_meV": 0, "conduction_spin_splitting_coefficient_α_eV_Å": 0}, "ground_state": {"method": "r²SCAN", "program": "dft", "energy_above_hull_meV_per_atom": 0, "magnetic_order": "none"}, "notes_on_the_results": {"notes": ["Without the coupling, neither edge is a threefold level that lies clear of the other bands, so no split-off energy is given."]}, "run_times": {"this_property": ["r²SCAN+SOC single point with band energies (32 atoms, 30 k-points, with a search for the band edges over many further k-points): 48 s on 16 vCPUs (AMD EPYC)."]}}